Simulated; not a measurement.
{"formula": "CsBi4Te6", "space_group": "C2/m", "property": "relaxed structure and ground state", "method": {"name": "LDA", "program": "dft", "in_general": "The crystal is relaxed with density functional theory in a plane-wave PAW code, using LDA, the local density approximation, with spin. DFT starts from a learned potential's guess (PET-MAD or PET-OMat) where that lies near the starting structure, and from the starting structure too where the guess goes far. A few collinear magnetic orders are tried wherever a moment survives, and the relaxation keeps the starting symmetry unless such an order lowers it. All this is at 0 K, for perfectly ordered crystals, without zero-point energy, spin–orbit coupling, a Hubbard U or long-range dispersion forces.", "caveats": ["Spin–orbit coupling, which is left out, may narrow or close this gap. In our tests on 266 insulators with bismuth, pooled over methods from PBE and r²SCAN to hybrids and G₀W₀, it took 0.45 eV off the gap in the median, and up to 1.7.", "Its PAW files were made for PBE, and in tests two programs' LDA formation energies typically differed by 0.01 eV per atom, and by 0.02 in oxides."]}, "values": {"volume_Å3_per_atom": 34.94, "density_g_per_cm3": 7.49, "formation_energy_eV_per_atom": -0.356, "band_gap_eV": 0.26, "least_direct_gap_eV": 0.33, "magnetic_order": "none"}, "structure": {"cell": {"a": 51.033, "b": 4.344, "c": 14.157, "beta": 101.56}, "sites": [["Cs", "4i", 0.0537, 0, 0.0098], ["Cs", "4i", 0.3133, 0, 0.9827], ["Bi", "4i", 0.0151, 0, 0.2905], ["Bi", "4i", 0.0401, 0, 0.637], ["Bi", "4i", 0.1361, 0, 0.2494], ["Bi", "4i", 0.163, 0, 0.5921], ["Bi", "4i", 0.264, 0, 0.2395], ["Bi", "4i", 0.2875, 0, 0.5884], ["Bi", "4i", 0.3848, 0, 0.2209], ["Bi", "4i", 0.4107, 0, 0.5617], ["Te", "4i", 0.0798, 0, 0.2845], ["Te", "4i", 0.1044, 0, 0.6027], ["Te", "4i", 0.1242, 0, 0.9253], ["Te", "4i", 0.2018, 0, 0.2552], ["Te", "4i", 0.2251, 0, 0.5778], ["Te", "4i", 0.2395, 0, 0.9056], ["Te", "4i", 0.3241, 0, 0.2553], ["Te", "4i", 0.347, 0, 0.5736], ["Te", "4i", 0.3784, 0, 0.8944], ["Te", "4i", 0.4424, 0, 0.2159], ["Te", "4i", 0.4677, 0, 0.5368], ["Te", "4i", 0.4929, 0, 0.8589]], "relaxed_in": "LDA", "starting_structure": "a measured one from the Crystallography Open Database", "before_relaxation": {"space_group": "C2/m", "cell": {"a": 51.68, "b": 4.385, "c": 14.458, "beta": 101.48}, "sites": [["Cs", "4i", 0.0544, 0, 0.0091], ["Cs", "4i", 0.313, 0, 0.984], ["Bi", "4i", 0.015, 0, 0.2875], ["Bi", "4i", 0.0395, 0, 0.636], ["Bi", "4i", 0.1362, 0, 0.2502], ["Bi", "4i", 0.1627, 0, 0.5917], ["Bi", "4i", 0.2647, 0, 0.2411], ["Bi", "4i", 0.2876, 0, 0.5888], ["Bi", "4i", 0.3856, 0, 0.2222], ["Bi", "4i", 0.4115, 0, 0.5632], ["Te", "4i", 0.0799, 0, 0.2845], ["Te", "4i", 0.1043, 0, 0.6001], ["Te", "4i", 0.1235, 0, 0.921], ["Te", "4i", 0.202, 0, 0.2563], ["Te", "4i", 0.2249, 0, 0.5766], ["Te", "4i", 0.2396, 0, 0.9015], ["Te", "4i", 0.3245, 0, 0.2572], ["Te", "4i", 0.3467, 0, 0.5726], ["Te", "4i", 0.3772, 0, 0.891], ["Te", "4i", 0.4426, 0, 0.2194], ["Te", "4i", 0.4678, 0, 0.5388], ["Te", "4i", 0.4924, 0, 0.8594]]}}, "measured": ["Measured at an unlisted temperature: a = 51.680 Å, b = 4.385 Å, c = 14.458 Å and β = 101.48° (Lin et al., Dalton Transactions, 2016; COD 7039715). The relaxed volume is 4.2% smaller. In the measured cell, the relaxed fractional coordinates put every atom within 0.08 Å of its measured place."], "notes_on_the_results": {"notes": ["Relaxed CsBi₄Te₆: space group C2/m, 44 atoms in the primitive cell, 34.94 Å³ per atom, 7.49 g/cm³", "Neighbours: Cs1 has 10 Te at 3.85 to 4.08 Å. Cs2 has 9 Te at 3.70 to 4.02 Å. Bi1 and Bi2 have 5 Te at 3.00 to 3.41 Å and 1 Bi at 3.19 Å. Bi3 and Bi5 have 6 Te at 2.97 to 3.34 Å [BiTe₆ octahedron, uneven bonds, angles 81 to 97°]. Bi4, Bi6, Bi7 and Bi8 have 6 Te at 2.95 to 3.29 Å [BiTe₆ octahedron, uneven bonds, angles 83 to 95°]. Te1 and Te7 have 4 Bi at 3.01 to 3.32 Å and 1 Cs at 3.79 to 3.85 Å. Te2, Te5 and Te8 have 6 Bi at 3.02 to 3.41 Å. Te3, Te6 and Te9 have 2 Bi at 2.97 Å (94° apart), 2 Te at 3.37 to 3.44 Å and 3 Cs at 3.70 to 4.08 Å. Te4 has 4 Bi (2 at 3.07, 1 at 3.23 and 1 at 3.34 Å) and 2 Cs at 3.95 Å. Te10 has 3 Bi (1 at 2.95 and 2 at 3.02 Å) and 2 Cs at 3.90 Å. Te11 has 5 Bi (1 at 3.00, 2 at 3.25 and 2 at 3.26 Å). Te12 has 2 Bi at 3.00 Å (93° apart) and 4 Cs (2 at 3.95 and 2 at 4.03 Å).", "DFT ends in this structure both from the starting structure and from a learned potential's guess.", "Formation energy: −0.356 eV per atom, from bcc Cs (space group Im-3m), rhombohedral Bi (space group R-3m) and trigonal Te (space group P3_121).", "Magnetism: no moments survive from a start with parallel spins.", "Band gap (LDA): 0.26 eV, indirect, from Γ to a point near k = (0.26, 0, −0.19). At their nearest, the two edges' k-points lie 0.09 Å⁻¹ apart. The least direct gap is 0.33 eV, at a point near k = (0.43, 0, −0.04). Spin–orbit coupling, which is left out, may narrow or close this gap. In our tests on 266 insulators with bismuth, pooled over methods from PBE and r²SCAN to hybrids and G₀W₀, it took 0.45 eV off the gap in the median, and up to 1.7. Here k is in the reciprocal axes of the conventional cell."]}, "run_times": {"this_calculation": ["The learned potential PET-MAD, first guess at the structure, which DFT may not use (44 atoms): 12 s on 4 vCPUs (AMD EPYC).", "LDA single point, 5 runs (44 atoms): from 12 s (20 k-points, light settings) to 28 s (20 k-points, spin-polarised) on 16 vCPUs (AMD EPYC), summing to 1.9 min.", "LDA relaxation, 2 runs (44 atoms): 64 s (20 k-points, 6 steps) and 78 s (40 k-points, 8 steps) on 16 vCPUs.", "LDA single point with band energies, 3 runs (44 atoms, 40 k-points): from 43 s (bands at 11 k-points) to 2.9 min (bands at 41 k-points) on 16 vCPUs, summing to 4.7 min.", "Together these used 2.4 vCPU-hours."]}}